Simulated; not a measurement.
{"formula": "Ca2Cu4GaSn3", "space_group": "P-4m2", "property": "Bader charges", "method": {"name": "r²SCAN, with Bader's analysis of the density", "program": "our DFT code", "known_error": "In our tests on over 100 crystals, our DFT code's and VASP's mean charges of an element differed by 0.01 e in the median, and by about 0.3 e at most, in perchlorates, where our DFT code's match a calculation with all the electrons."}, "notes": ["Sites are numbered by element in the order of the structure's list, and are given only where an element's atoms differ by 0.05 e or more.", "A Bader charge is not an oxidation state: in a salt it's usually smaller, and in an alloy it also counts how the atoms share the space.", "Our own script averages the atoms' charges, and gives any maximum of the density on a bond between two like atoms of a non-metal or metalloid to those atoms.", "Electrons between the atoms, as in an electride, count as an atom's unless the density has a maximum there.", "The values leave out spin–orbit coupling."], "structure": {"cell": {"a": 4.313, "c": 10.758}, "sites": [["Ca", "2g", 0, 0.5, 0.2477], ["Cu", "1a", 0, 0, 0], ["Cu", "1b", 0.5, 0.5, 0], ["Cu", "2g", 0, 0.5, 0.6308], ["Ga", "1c", 0.5, 0.5, 0.5], ["Sn", "1d", 0, 0, 0.5], ["Sn", "2g", 0, 0.5, 0.8675]], "relaxed_in": "r²SCAN", "starting_structure": "a calculated one from the Alexandria database"}, "values": {"mean_charges_e": {"Ca": 1.41, "Cu": -0.45, "Ga": -0.11, "Sn": -0.31}, "charges_of_unlike_sites_e": {"Cu1": -0.32, "Cu2": -0.32, "Cu3": -0.57, "Sn1": -0.13, "Sn2": -0.4}, "mean_basin_volumes_Å3": {"Ca": 14.6, "Cu": 18.0, "Ga": 20.0, "Sn": 26.3}}, "ground_state": {"method": "r²SCAN", "program": "our DFT code", "energy_above_hull_meV_per_atom": 39, "magnetic_order": "none"}, "run_times": {"this_property": ["Our DFT code, r²SCAN single point with Bader charges (10 atoms, 432 k-points): 57 s on 4 vCPUs (Intel Xeon)."]}}